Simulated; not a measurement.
{"formula": "CrCoIrAl", "space_group": "F-43m", "property": "relaxed structure and formation energy", "method": {"name": "r²SCAN", "program": "dft", "known_error": "On magnetic metals in our tests, it missed measured formation enthalpies by 0.08 eV per atom and volumes by 2% on average. Its competing phases and elements may have used any of our builds. Put on one zero, their energies agreed within 0.13 meV per atom in nine of ten, but about one magnetic run in fifty ended in another state."}, "notes": ["A learned potential took the relaxation's first steps, and DFT finished it. No distortion of lower symmetry was looked for, except any that an order of spins or orbitals brings, so the crystal may be unstable against one.", "The values with spin–orbit coupling rest on a further run, with no atom moved and the spins started along c. All the others leave it out.", "The hull is built from a list of measured and predicted phases of these elements, in the same method. Most of those were relaxed by a learned potential and then loosely by DFT, which in a few left the potential's cell as it was.", "In our tests the cohesive energies of 22 transition metals missed by 0.4 eV per atom on average, and a compound carries its elements' errors in proportion.", "The states at the Fermi level are averaged over about 0.1 eV.", "Our list of phases has no other structure of this formula, so none was compared.", "r²SCAN puts the magnetic metals Cr, Fe and Co too low in energy beside many of their compounds, so one that has been made can seem unstable, most of all where that element is among its competing phases. In our tests, the formation energies of CoSb, Co₂P, Zr₂Co, HfCo₂, FeGe, FeSi and Cr₃Si lay about 0.1 to 0.2 eV per atom above measured ones, but those of Pt's alloys with Cr or Fe (CrPt₃, FePt, FePt₃ and Fe₃Pt) lay about as far below.", "r²SCAN can give a metal moments that are too large, or that the real one lacks, and can choose the wrong order."], "caution": "Some of these results are doubtful; see the notes after them.", "structure": {"cell": {"a": 5.876}, "sites": [["Cr", "4a", 0, 0, 0], ["Co", "4c", 0.25, 0.25, 0.25], ["Ir", "4d", 0.75, 0.75, 0.75], ["Al", "4b", 0.5, 0.5, 0.5]], "relaxed_in": "r²SCAN", "before_relaxation": {"source": "a calculated one from the Open Quantum Materials Database", "space_group": "F-43m", "cell": {"a": 5.894}, "sites": [["Cr", "4a", 0, 0, 0], ["Co", "4c", 0.25, 0.25, 0.25], ["Ir", "4d", 0.75, 0.75, 0.75], ["Al", "4b", 0.5, 0.5, 0.5]]}}, "values": {"formation_energy_eV_per_atom": -0.447, "energy_above_hull_meV_per_atom": 72, "cohesive_energy_eV_per_atom": 5.18, "band_gap_eV": 0.0, "states_at_fermi_level_per_eV_per_atom": 0.33, "unenhanced_sommerfeld_coefficient_mJ_per_K2_per_mol_of_atoms": 0.78, "density_g_per_cm3": 10.81, "volume_Å3_per_atom": 12.68, "magnetic_order": "ferromagnetic", "kind_of_order_is_decided_in_this_method": false, "net_moment_μB_per_formula_unit": 3.0, "formation_energy_with_spin_orbit_eV_per_atom": -0.443, "band_gap_with_spin_orbit_eV": 0.0, "states_at_fermi_level_with_spin_orbit_per_eV_per_atom": 0.35, "dimensions_of_bonding": 3, "is_polar": false, "nearest_neighbours_Å": {"Co–Al": 2.54, "Cr–Co": 2.54, "Cr–Ir": 2.54}, "neighbours": {"Cr": "4 Co at 2.54 Å, 4 Ir at 2.54 Å and 6 Al at 2.94 Å", "Co": "4 Cr at 2.54 Å, 4 Al at 2.54 Å and 6 Ir at 2.94 Å", "Ir": "4 Cr at 2.54 Å, 4 Al at 2.54 Å and 6 Co at 2.94 Å", "Al": "4 Co at 2.54 Å, 4 Ir at 2.54 Å and 6 Cr at 2.94 Å"}, "lowest_mixture_of_other_formulas": [{"formula": "IrAl", "space_group": "Pm-3m", "share_of_atoms": 0.5, "formation_energy_eV_per_atom": -1.037, "structure_is_from": "the Materials Project"}, {"formula": "Co", "share_of_atoms": 0.25}, {"formula": "Cr", "share_of_atoms": 0.25}], "energy_above_that_mixture_meV_per_atom": 72}, "notes_on_the_results": {"notes": ["The formation energy is relative to antiferromagnetic bcc Cr, ferromagnetic fcc Co (lower in r²SCAN than its usual form), fcc Ir and fcc Al.", "The magnetic order is undecided, since the lowest states are too close to rank with confidence."]}, "run_times": {"relaxation_and_ground_state": ["The learned potential PET-OMat, first guess at the structure, which DFT may not use (4 atoms): 11 s on 4 vCPUs (AMD EPYC).", "r²SCAN single point, 16 runs: from 7 s (4 atoms, 9×9×9 k-mesh, light settings) to 65 s (16 atoms, 6×6×6 k-mesh, spin-polarised, light settings) on 4 vCPUs (Intel Xeon), summing to 6.1 min.", "r²SCAN single point, 4 runs (spin-polarised): from 13 s (16 atoms, 216 k-points, light settings) to 58 s (16 atoms, 1,024 k-points) on 16 vCPUs, summing to 2.0 min.", "r²SCAN relaxation (4 atoms, 9×9×9 k-mesh, spin-polarised, 4 steps): 13 s on 4 vCPUs (Intel Xeon).", "r²SCAN relaxation, 4 runs (spin-polarised): from 11 s (8 atoms, 392 k-points, 5 steps) to 38 s (16 atoms, 210 k-points, 6 steps) on 16 vCPUs, summing to 90 s.", "r²SCAN single point with band energies, 2 runs (4 atoms, 16×16×16 k-mesh, spin-polarised): 21 s (bands at 5 k-points) and 42 s (bands at 145 k-points) on 4 vCPUs (Intel Xeon).", "r²SCAN single point with density of states (4 atoms, 14×14×14 k-mesh, spin-polarised): 24 s on 4 vCPUs (Intel Xeon).", "r²SCAN+SOC single point with density of states (4 atoms, 14×14×14 k-mesh): 20 s on 16 vCPUs (AMD EPYC).", "Together these used 94 vCPU-minutes."]}}